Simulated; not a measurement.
{"formula": "Ni2IrGe", "space_group": "P4/mmm", "property": "optical response and colour of a metal", "method": {"name": "r²SCAN", "program": "dft", "known_error": "In our tests on 21 metals, its reflectance near 633 nm missed the measured one by 4 percentage points in the median, but by 19 to 28 in copper, TiN and AuAl₂, and in an earlier test by 38 in VN."}, "notes": ["The spectrum is that of independent particles, without local fields or spin–orbit coupling. The free electrons' damping isn't calculated, but taken as 0.1 eV. The transitions between bands are smeared by 0.1 eV, and their lifetimes, which would smooth peaks and dips, are left out.", "A reflectance is a flat surface's at normal incidence, and the colour is that of its mirror reflection in daylight. They and ε are means over polarisations. The film is free-standing and has that mean ε, and the sunlight is AM1.5G. The sphere is far smaller than the wavelength, and a value for a range is a mean over photon energy.", "These are the figures of the magnetic order that is given, and can change much with that order. The plasma energy and colour can be far off if the moments are false.", "The lowest plasmon is taken as the first energy at which ε₁ rises through zero with an ε₂ under 2, or under 5 if that zero is sharp. The strongest peak of energy loss can lie far higher. Over 8 eV ε₁ often grazes zero, so the plasmon can be many eV wide, and another zero could have counted. Its energy hasn't been tested against measurement."], "caution": "The crystal's structure or ground state is in some doubt; see the notes after the results.", "values": {"unscreened_plasma_energy_of_free_electrons_eV": 3.44, "least_unscreened_plasma_energy_over_polarisations_eV": 3.11, "polarisation_of_plasmon_and_onset": "across c", "lowest_plasmon_eV": 18.63, "interband_onset_eV": null, "reflectance_percent": {"450 nm": 60, "550 nm": 61, "633 nm": 64, "650 nm": 63}, "permittivity_at_633_nm": {"ε1": -3.5, "ε2": 35}, "interband_ε2": {"0.5 eV": 55, "0.75 eV": 45, "1 eV": 64, "1.25 eV": 47, "1.5 eV": 36, "2 eV": 33, "3 eV": 17, "5 eV": 9.0}, "plasmonic_quality_−ε1/ε2_at_633_nm": 0.1, "colour_CIELAB": {"L*": 83, "a*": 2, "b*": 2, "C*": 2}, "sunlight_absorbed_by_an_opaque_piece_percent": 37, "daylight_through_a_10_nm_film_percent": 16, "width_of_hyperbolic_range_eV": 0.0, "absorption_of_a_small_sphere_in_water_um2_per_um3": {"400 to 700 nm": 11, "700 to 1350 nm": 3.2}, "mean_interband_ε2_from_800_to_2500_nm": 49}, "structure": {"cell": {"a": 3.624, "c": 3.74}, "sites": [["Ni", "2e", 0, 0.5, 0.5], ["Ir", "1a", 0, 0, 0], ["Ge", "1c", 0.5, 0.5, 0]], "relaxed_in": "r²SCAN", "starting_structure": "a calculated one from the Alexandria database"}, "ground_state": {"method": "r²SCAN", "program": "dft", "energy_above_hull_meV_per_atom": 42, "magnetic_order": "ferromagnetic"}, "notes_on_the_results": {"notes": ["The free electrons' plasma energy is 3.44 eV (3.6 across c and 3.1 along c). The plasmon is given for light polarised across c, where the crystal conducts best. That polarisation's ε₁ first rises through zero at 0.57 eV, but with an ε₂ of 65 that is too damped to count as a plasmon. The lowest zero that is sharp, or has little loss, is the plasmon at 18.63 eV.", "Up to 8 eV, the mean ε₂ of the transitions between bands has a local peak of 64 at 1.0 eV. For light polarised across c, the ε₂ of the transitions between bands is already over 1 at 0.3 eV, the lowest energy that is looked at, so no onset is given. A clear window, in which it stays under 1 just above the plasmon, is looked for only where the plasmon lies under 5 eV.", "At 633 nm, by axis, ε is −8.2 + 36i across c and 5.9 + 33i along c. Depending on the polarisation, it reflects 67% across c and 59% along c, a contrast of 8 points.", "The absorption of a small sphere of it in water has no strong, clear peak between 0.5 and 5 eV, but rises to 51 μm² per μm³ by 5 eV. The sphere's plasmon needs ε₁ near −3.5 and a small ε₂.", "From 1.08 eV to 2.58 eV, ε₁ is negative for one polarisation and positive for another, and that is the widest of several such stretches. But to count as hyperbolic it has to be larger in size than ε₂ in both, and no such range is 0.05 eV wide. Within that stretch it comes nearest at 1.94 eV, where ε is −7.3 + 37i across c and 6.8 + 33i along c.", "The remaining notes are on the crystal's structure and ground state.", "DFT often gives a metal weak moments that the real one lacks, so this one's may not be real."]}, "run_times": {"this_property": ["r²SCAN single point with independent-particle optics (4 atoms, 4,056 k-points, 2,028-point k-mesh for the optics, 68 bands, k·p interpolation between the k-points, spin-polarised): 2.2 min on 4 vCPUs (Intel Xeon)."]}}